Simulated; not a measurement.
{"formula": "GdNiAl2", "space_group": "Cmcm", "property": "orbital make-up of the electronic states", "method": {"name": "r²SCAN, with Löwdin's projections of the states", "program": "our DFT code", "known_error": "In our tests on 61 crystals, our DFT code and VASP agreed within 0.05 eV on a centre and 1 point on a share nine times in ten, but another choice of orbitals often changes a share by 10 to 60% of itself, and typically moves a centre by 0.1 eV, or by 0.3 for an early metal's d and 0.7 for a metal's p."}, "notes": ["Our DFT code projects the states on free atoms' orbitals, made orthogonal by Löwdin's method, and our own script averages over energy, so counts and shares are approximate.", "A shell's centre is the mean energy of the middle 80% of its filled states, over all its element's atoms, and its marks are the means around their 10% and 90% points. Its count includes its share of the bonds, so a formally empty shell has one too.", "r²SCAN puts Gd's filled 4f states about 3 eV too high, and its empty ones too low.", "Energies are from the Fermi level, and states are counted down to −12 eV, or −17 for Gd 5d and Al 3p. A shell may have gaps between its marks, so its centre is a mean and needn't be a level. Weight in a distant band can pull a mark far out, and the centre too.", "Densities of states are of both spins, and are converged to about 5%, except beside narrow peaks and in dips. Those at the Fermi level are averaged over about 0.1 eV, so beside a steep edge they take in its tail.", "The rest of the states lies in shells that aren't named, such as most elements' outer s, or in no orbital, as between the atoms. Most metals' empty p shells aren't projected on, so their neighbours' counts and shares take in part of that weight.", "The d shell of Gd is wide enough to take in part of the neighbours' states, so its weight in the filled states and at the Fermi level can be too high.", "These states are calculated without spin–orbit coupling, which would split Gd 4f.", "The remaining notes are on the crystal's structure and ground state.", "r²SCAN can choose the wrong magnetic order in a metal."], "structure": {"cell": {"a": 4.054, "b": 10.357, "c": 6.866}, "sites": [["Gd", "4c", 0, 0.0569, 0.25], ["Ni", "4c", 0, 0.7834, 0.25], ["Al", "8f", 0, 0.3362, 0.056]], "relaxed_in": "r²SCAN", "starting_structure": "a calculated one from the Materials Project"}, "values": {"filled_shells": {"Gd 5d": {"electrons_per_atom": 2.2, "centre_eV": -2.27, "lower_mark_eV": -5.8, "upper_mark_eV": -0.4}, "Gd 4f": {"electrons_per_atom": 7.0, "centre_eV": -5.18, "lower_mark_eV": -5.2, "upper_mark_eV": -5.1}, "Ni 3d": {"electrons_per_atom": 8.9, "centre_eV": -2.22, "lower_mark_eV": -3.3, "upper_mark_eV": -1.2}, "Al 3p": {"electrons_per_atom": 2.3, "centre_eV": -2.87, "lower_mark_eV": -6.4, "upper_mark_eV": -0.6}}, "states_at_the_fermi_level_per_eV_per_atom": 0.45, "mean_states_per_eV_per_atom_in_ranges_from_the_fermi_level": {"−1.5 to 0 eV": 0.65, "−0.3 to 0 eV": 0.47, "0 to 0.3 eV": 0.37, "0 to 1.5 eV": 0.49}, "shares_at_the_fermi_level_percent": {"Al 3p": 37, "Gd 5d": 35, "Ni 3d": 14, "Gd 4f": 2, "the rest": 12}, "states_at_the_fermi_level_per_eV_per_atom_of_its_element": {"Gd 5d": 0.64, "Gd 4f": 0.03, "Ni 3d": 0.26, "Al 3p": 0.34}}, "ground_state": {"method": "r²SCAN", "program": "our DFT code", "energy_above_hull_meV_per_atom": 0, "magnetic_order": "ferromagnetic"}, "notes_on_the_results": {"notes": ["Within 1.5 eV of the Fermi level the density of states, per eV and atom and averaged over about 0.1 eV, is highest (1.02) at the lower end of that range. Within 1.5 eV of the Fermi level it is lowest (0.29) at +0.50 eV."]}, "run_times": {"this_property": ["Our DFT code, r²SCAN single point with density of states (8 atoms, 500 k-points, 2,890-point k-mesh for the density of states, spin-polarised): 46 s on 16 vCPUs (AMD EPYC)."]}}